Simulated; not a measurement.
{"formula": "MoF4", "space_group": "Fmmm", "property": "altermagnetism and spin splitting", "method": {"name": "r²SCAN+U+rVV10 (U = 2.7 eV on Mo)", "program": "dft", "known_error": "Its classing of a given order agreed with a second analysis for all 137 antiferromagnets in our tests, so it is as sure as the calculated order and structure."}, "notes": ["The remaining notes are on the crystal's structure and ground state.", "r²SCAN+U+rVV10 can choose the wrong magnetic order, or give one to a crystal that really has none.", "With a U, an order of the d orbitals can distort a crystal far more than it really does."], "caution": "The crystal's structure or ground state is in some doubt; see the notes after the results.", "structure": {"cell": {"a": 5.615, "b": 5.776, "c": 7.725}, "sites": [["Mo", "4a", 0, 0, 0], ["F", "8e", 0.25, 0.25, 0], ["F", "8i", 0, 0, 0.2434]], "relaxed_in": "r²SCAN+U+rVV10 (U = 2.7 eV on Mo)", "starting_structure": "a calculated one from the Open Quantum Materials Database"}, "values": {"is_altermagnet": false, "largest_spin_moment_within_a_sphere_μB": 1.03}, "ground_state": {"method": "r²SCAN+U+rVV10", "program": "dft", "energy_above_hull_meV_per_atom": 42, "magnetic_order": "antiferromagnetic"}, "notes_on_the_results": {"notes": ["In the calculated order, spins are opposed in all of the Mo–Mo pairs at 4.03 Å and in all at 4.77 Å. The real crystal's pattern can be another.", "It isn't an altermagnet, since a translation takes one spin's atoms to the other's, which makes the two spins' bands the same at every k-point. None of the orders that were searched is one.", "The remaining notes are on the crystal's structure and ground state.", "The crystal's relaxation began in space group I4/mmm with 5 atoms in the primitive cell, and didn't keep that symmetry.", "Another structure of this formula, one built by analogy with a form of CrF₄, in space group C2/c, lies 28 meV per atom below the crystal.", "The gap in r²SCAN+U+rVV10 may be too narrow, but a U on Mo or W can also open a gap in a crystal that is really a metal."]}}